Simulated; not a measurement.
{"formula": "HgP2", "space_group": "P4_32_12", "property": "point defect", "of": {"defect": "Hg vacancy"}, "method": {"name": "r²SCAN supercell at one k-point, searched from several starting structures in PBEsol, corrected for its size, and set against HSE06's band edges", "program": "VASP 6.6.1, with our DFT code for the band edges and the permittivity, and pydefect 0.10.1 for the correction"}, "notes": ["Charges from +2 to −2 were calculated, in a supercell of 96 atoms whose images lie 10.6 Å apart. There, at one mean-value k-point, away from Γ, VASP relaxed 13 defect structures with PBEsol, and then, with r²SCAN, the best at each charge that the defect held. A relaxation stops, often at its first step in the second functional, once it is predicted to gain under 4 meV more in the first or 8 meV in the second, and that gain is counted. One that runs out of steps may have up to 50 meV left. The size correction (after Kumagai and Oba) uses a static permittivity of 15.4 to 15.8 by axis.", "Two or more of the vacancy's holes can bond the anions around it in many ways, and the search began from few of those. In our tests on cations' vacancies a wider one lowered some states by over 1 eV, and changed the stable charges of 25 of 38, mostly by adding a positive one low in the gap. So at the charges that hold that many holes the energy may be too high, and a stable charge or a level may be missing or wrong.", "The remaining notes are on the crystal's structure and ground state.", "The gap in r²SCAN is typically 20 to 30% too narrow, by our tests."], "caution": "Some of these results are doubtful; see the notes after them.", "values": {"host_band_gap_eV": 1.82, "stable_charges": [0, -1, -2], "further_charges_may_be_stable": true, "transition_levels": [{"charges": "0/-1", "above_valence_band_eV": 0.03, "below_conduction_band_eV": 1.78, "kind": "probably a shallow acceptor"}, {"charges": "-1/-2", "above_valence_band_eV": 0.19, "below_conduction_band_eV": 1.62}], "formation_energy_with_fermi_level_at_valence_band_top_eV": {"0": 2.56, "-1": 2.59, "-2": 2.78}, "formation_energy_with_fermi_level_in_mid_gap_eV": 0.97, "growth_for_these_energies": {"favours_the_defect": "most", "chemical_potentials_from_elements_at_0_K_eV": {"Hg": -0.02}, "in_equilibrium_with": ["elemental P"]}, "opposite_growth": {"chemical_potentials_from_elements_at_0_K_eV": {"Hg": 0.0}, "in_equilibrium_with": ["elemental Hg"], "adds_to_formation_energy_eV": 0.02}, "unpaired_electrons": {"0": 0, "-1": 1, "-2": 0}}, "structure": {"cell": {"a": 5.291, "c": 19.747}, "sites": [["Hg", "8b", 0.1294, 0.3486, 0.2047], ["P", "8b", 0.0181, 0.0192, 0.6257], ["P", "8b", 0.1892, 0.708, 0.4343]], "relaxed_in": "r²SCAN", "starting_structure": "a guess, made by putting other elements into another crystal's structure, and relaxing or resizing it with learned potentials"}, "ground_state": {"method": "r²SCAN", "program": "our DFT code", "energy_above_hull_meV_per_atom": 0, "magnetic_order": "none"}, "notes_on_the_results": {"notes": ["Aligned by the mean electrostatic potential, HSE06's valence-band top lies 0.25 eV below r²SCAN's, and its conduction-band bottom 0.20 eV above r²SCAN's, whose gap is 1.36 eV with the supercell's settings. These values leave out spin–orbit coupling, which hardly changes the ground state's gap. Unless it is said below, a deep level stays put while those edges move, so its depth changes by that edge's shift.", "At a charge of 0 and −1 the hole has a wide orbital made of the band's own states, so that hole's energy is counted from the valence-band top, and moves with it from r²SCAN to HSE06.", "At a charge of 0, its 4 nearest P (at first 2.51 to 2.61 Å away) move about 0.15 Å inwards. At a charge of −1, with one unpaired electron, its 4 nearest P (at first 2.51 to 2.61 Å away) move about 0.15 Å inwards. At a charge of −2, its 4 nearest P (at first 2.51 to 2.61 Å away) move about 0.2 Å inwards.", "The following capture's numbers are only for information, and aren't settled, since a carrier has a wide orbital, which so small a cell confines. At a charge of −1 the defect can capture an electron from the conduction-band bottom, which frees 1.62 eV. The atoms then move, by 2.5 amu^½ Å in mass-weighted distance, and give 0.09 eV to phonons, so the emission peaks at 1.54 eV. Of that relaxation, 0.03 eV is the correction for the cell's size, mostly for the ions' polarisation beyond it. The motion and its forces are only those within the cell. They relax too little within the cell for the phonons' energy to be told from noise, but by a classical estimate the band is 0.16 eV wide at half its height at 300 K. As it came, that energy is 23 meV, for a Huang–Rhys factor of 3.7, which is only for information. The two states' parabolas cross 6.9 eV up, which is the classical barrier to capture without light. Any error in HSE06's gap passes into these energies.", "With the Fermi level less than 0.43 eV below the conduction-band bottom its energy is below zero, so it would form until it had pushed the Fermi level back.", "The level (0/−1) is probably shallow, since nearly all of its depth is the correction for the cell's size. The charge −1 is stable by only 0.08 eV, which is within this method's error, so it may not be stable at all.", "Another form of this crystal is 3 meV per atom lower, so this one may be unstable to a distortion that this supercell can't hold."], "on_the_method": {"known_error": "This sort of defect wasn't checked systematically, but donors' levels deeper than 0.1 eV were 0.4 eV from measured ones on average, and anion vacancies' 0.6 eV; formation energies were 0.5 eV off for Schottky and Frenkel pairs, nearly all in halides, and a like calculation of neutral oxygen vacancies was 0.8 eV off."}}, "run_times": {"this_property": ["Our DFT code, r²SCAN single point (24 atoms, 18 k-points): 10 s on 4 vCPUs (AMD EPYC).", "Our DFT code, HSE06 single point with band energies (24 atoms, 36 k-points, bands at 2 k-points): 2.8 min on 32 vCPUs (Intel Xeon).", "Our DFT code, r²SCAN single point with band energies (24 atoms, 36 k-points, bands at 4 k-points): 19 s on 4 vCPUs (AMD EPYC).", "Our DFT code, r²SCAN DFPT Γ-point phonons, permittivity and Born charges with their ground state (24 atoms, 50 k-points, further k-points of its own for the field's response): 3.1 min on 16 vCPUs (AMD EPYC).", "pydefect, finite-size charge corrections, 14 runs: 2 to 3 s each on 4 vCPUs, summing to 41 s.", "Its runs, timed or not, include those on the perfect crystal, and any on an element, but not those behind its hull of competing phases."]}}